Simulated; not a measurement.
{"step": "H in the O vacancy + H on a nearby anion → the vacancy + H₂, in a cell of charge +2", "site": "a vacancy of O", "place": "2.2 Å into the amorphous Al₂O₃ from interface 1, amorphous In₃GaZn₂O₈ under amorphous Al₂O₃", "stack": "amorphous Al₂O₃ on amorphous In₃GaZn₂O₈", "series": ["the reactions of one O vacancy (at O122, a vacancy of O) in a stack of amorphous Al₂O₃ on amorphous In₃GaZn₂O₈, by the reagent", "the step H in the O vacancy + H on a nearby anion → the vacancy + H₂, in a cell of charge +2, at the O vacancy of amorphous Al₂O₃ in a stack of amorphous Al₂O₃ on amorphous In₃GaZn₂O₈, by its depth at interface 1, amorphous In₃GaZn₂O₈ under amorphous Al₂O₃", "H in the O vacancy + H on a nearby anion → the vacancy + H₂, in a cell of charge +2, at the vacancy that O122 leaves in a stack of amorphous Al₂O₃ on amorphous InGa₃Zn₂O₈, and in stacks made from the same glass, by the channel's share of In among In and Ga"], "model": "The clean cell has 270 atoms and is 11.0 × 11.0 Å in the plane. It repeats 15 Å of amorphous In₃GaZn₂O₈ and 12 Å of amorphous Al₂O₃, with no vacuum. The periodic stack has 15 Å of amorphous In₃GaZn₂O₈ and 12 Å of amorphous Al₂O₃, with two abrupt interfaces and no hydrogen. Both glasses were melted and quenched together, with walls to keep their cations from mixing, on the learned potential NEP89, and then annealed on the learned potential PET-MAD, while a restraint kept the layers from polarising along the normal. This one was chosen from 8 that r²SCAN relaxed, by their energies, gaps, built-in fields and odd coordinations. It was quenched as InGaZnO₄, and In then replaced half of the Ga, evenly in depth and on the sites with more neighbours. r²SCAN aged it by keeping whichever of 882 local disturbances lowered it, and relaxed its atoms and its period at a fixed area. The glass rearranged on that replacement, with atoms moving by up to 2.1 Å, so a site may have other neighbours than in the InGaZnO₄ stack. It is one model of many possible local structures.", "method": "Plane-wave PAW DFT in our DFT code, with waves that fade out about a cutoff of 510 eV and end at 561, the one k-point (¼, ¼, ¼) and 0.01 eV of Gaussian smearing. A model of springs sketched routes for this step, with its possible partners and the sides from which they meet. A learned potential followed those, and proposed 4 routes. The meta-GGA r²SCAN took a single point at each one's top, and relaxed the ends of each, with all atoms free in a fixed lattice. It ran a climbing-image nudged elastic band of five inner images on 1 of them. That path dipped under an end, so it was run again from the dip. The screened hybrid HSE06 then relaxed that route's ends and band again. The values in the double range-separated hybrid HISS are single points on HSE06's structures. A charge's periodic images are removed by this study's own solution of Komsa and Pasquarello's model for layered dielectrics. A band edge is the bulk's in the same functional, lined up by the potential in its layer. Every functional's start, top and end were solved with a search for lower electronic states. This is one step at one site of one model, and another mechanism can be lower. The energies have no vibrations, tunnelling or temperature.", "known_errors": "Against 10 measured activation energies of H₂'s reaction with dangling bonds and of the H's loss, with zero-point terms, HSE06 was 0.35 eV off on average (16% of their size). That missed our marks, but beat predicting no change between like cases. The others' mean misses were: HISS 0.36 eV (17%), r²SCAN 0.39 eV (18%). At the Si and Ge of a channel, its barriers counted from H₂ in the gas were on average 0.33 eV too low (21%), and its energies to free an H atom 0.48 eV too high (18%). Some of the measured barriers count from H₂ dissolved in the oxide, which could move that first error by 0.1 eV (6%) either way. Those are all in Si, SiGe, SiC or SiO₂, and no other material's, passivant's or step's energy was checked. In 162 cases drawn at random, a wider search from another seed found a top over 0.1 eV lower in r²SCAN for 11, by up to 1.05 eV (65% of its barrier). In 124 cases, VASP's r²SCAN barrier on the same structures differed by 0.01 eV on average (0.9%).", "notes": ["In r²SCAN another route's start, with the reactants placed otherwise, lies 0.43 eV under this one's, so the barrier from there is that much higher."], "conventions": "The reaction energy is the end's less the start's. Each is this route's own local minimum, with the reactants or the products side by side, and their lowest form can lie well under it. Atoms keep their numbers in the clean stack, but for added ones and the site's own H, which follow those, and z runs across the layers. Each near atom is given in one periodic image, so a bond may cross the cell's edge. An IAO charge is an atom's charge in our DFT code's intrinsic atomic orbitals. This thin cell's gap is wider than the bulk's, so it can hold a carrier on atoms that it would leave in a thick layer.", "bonds_in_HSE06": {"broken": ["In25–H271", "O264–H272"], "formed": ["Ga11–O264", "H271–H272"]}, "barrier_eV": {"HSE06": 0.93, "HISS": 1.0, "r²SCAN": 0.82}, "reverse_barrier_eV": {"HSE06": 0.19, "HISS": 0.25, "r²SCAN": 0.14}, "reaction_energy_eV": {"HSE06": 0.74, "HISS": 0.75, "r²SCAN": 0.68}, "agreement_of_the_functionals": {"spread_of_the_barrier": "0.18 eV, or 19% of HSE06's barrier", "all_give_the_reaction_energy_one_sign": true}, "paths": {"HSE06": {"distance_along_it_angstrom": [0.0, 0.42, 0.88, 1.32, 1.87, 2.34, 2.9], "uncorrected_energy_eV": [0.0, 0.04, 0.32, 0.9, 0.78, 0.71, 0.68], "lengths_angstrom": {"Ga11–O264": [2.67, 2.58, 2.43, 2.33, 2.2, 2.18, 2.17], "In25–H271": [2.12, 2.22, 2.4, 2.44, 2.48, 2.56, 2.55], "Al178–H271": [3.43, 3.38, 3.2, 3.12, 3.34, 3.57, 3.83], "Al183–H271": [1.75, 1.73, 1.75, 1.98, 2.14, 2.1, 2.03], "O264–H272": [0.98, 0.98, 1.04, 1.52, 2.05, 2.46, 2.83], "H271–H272": [1.67, 1.57, 1.27, 0.86, 0.76, 0.75, 0.76]}}, "r²SCAN": {"distance_along_it_angstrom": [0.0, 0.38, 0.88, 1.34, 1.87, 2.23, 2.83], "uncorrected_energy_eV": [0.0, 0.03, 0.29, 0.8, 0.7, 0.65, 0.62], "lengths_angstrom": {"Ga11–O264": [2.68, 2.6, 2.43, 2.32, 2.21, 2.19, 2.18], "In25–H271": [2.11, 2.18, 2.39, 2.44, 2.46, 2.5, 2.53], "Al178–H271": [3.42, 3.38, 3.2, 3.12, 3.34, 3.52, 3.79], "Al183–H271": [1.75, 1.74, 1.74, 1.98, 2.15, 2.11, 2.03], "O264–H272": [0.98, 0.99, 1.04, 1.55, 2.06, 2.37, 2.83], "H271–H272": [1.67, 1.57, 1.27, 0.85, 0.76, 0.76, 0.76]}}}, "hydrogen's_vibrations_in_r²SCAN": {"moving_atoms_with_all_others_held": ["H271", "H272"], "harmonic_modes_per_cm": {"start": [700, 791, 925, 1031, 1377, 3334], "top": [325, 590, 688, 1034, 1242, 2684], "end": [250, 366, 390, 584, 1008, 4157]}, "note": "The top's unstable mode needs atoms that are held here, so it isn't among these, and the top's zero-point term keeps a mode too many.", "zero_point_energy_to_add_eV": {"barrier": {"H": -0.099, "D": -0.07}, "reverse_barrier": {"H": -0.012, "D": -0.008}, "reaction_energy": {"H": -0.087, "D": -0.062}}}, "rates": {"about": "Estimates as (kT/h) exp(−barrier/kT), with any zero-point term above, and with no entropy or tunnelling. They are for atoms that already lie as at that end, so the supply of a reactant isn't in them. A barrier under 0.15 eV has none, nor has a path with no top between its ends, or an end that is held or that lies over a dip. The isotope ratio is from the harmonic partition functions of the modes above. An error of 0.1 eV is a factor of 18 at 125 °C, and of 6 at 400 °C.", "forward at 125 °C": {"log10_per_second": {"HSE06": 2.4, "HISS": 1.5, "r²SCAN": 3.8}, "spread_in_decades": 2.3, "rate_over_that_with_D_for_every_moving_H": 1.9}, "forward at 400 °C": {"log10_per_second": {"HSE06": 6.9, "HISS": 6.4, "r²SCAN": 7.7}, "spread_in_decades": 1.3, "rate_over_that_with_D_for_every_moving_H": 1.4}, "reverse at 125 °C": {"log10_per_second": {"HSE06": 10.7, "HISS": 9.9}, "spread_in_decades": 0.8, "rate_over_that_with_D_for_every_moving_H": 1.4}, "reverse at 400 °C": {"log10_per_second": {"HSE06": 11.8, "HISS": 11.4}, "spread_in_decades": 0.4, "rate_over_that_with_D_for_every_moving_H": 1.3}}, "electrons_in_HSE06": {"gap of amorphous In₃GaZn₂O₈, eV": 2.26, "start": {"iao_charges": {"H271": -0.28, "H272": 0.37, "Al183": 1.27, "Al178": 1.37, "In25": 1.25, "O264": -0.77}}, "top": {"iao_charges": {"H271": -0.16, "H272": 0.21, "Al183": 1.38, "Al178": 1.34, "In25": 1.3, "O264": -0.86}}, "end": {"iao_charges": {"H271": 0.01, "H272": 0.1, "Al183": 1.4, "Al178": 1.33, "In25": 1.3, "O264": -0.91}}}, "ends_in_HSE06": {"start": [{"atom": "H271", "bonds_angstrom": {"Al183": 1.749, "In25": 2.124}, "bond_angles_degrees": [126.0]}, {"atom": "H272", "bonds_angstrom": {"O264": 0.976}}, {"atom": "Al183", "bonds_angstrom": {"O205": 1.728, "O199": 1.745, "H271": 1.749, "O220": 1.763}, "bond_angles_degrees": [97.5, 106.1, 109.2, 109.8, 111.6, 121.2]}, {"atom": "Al178", "bonds_angstrom": {"O262": 1.747, "O101": 1.784, "O259": 1.797, "O264": 1.809}, "bond_angles_degrees": [93.5, 98.6, 98.8, 119.1, 120.5, 125.8]}, {"atom": "In25", "bonds_angstrom": {"O106": 2.076, "O229": 2.093, "O117": 2.111, "H271": 2.124, "O225": 2.229}}, {"atom": "O264", "bonds_angstrom": {"H272": 0.976, "Al178": 1.809, "In14": 2.228}, "bond_angles_degrees": [98.7, 100.6, 120.5]}], "end": [{"atom": "H271", "bonds_angstrom": {"H272": 0.758}}, {"atom": "H272", "bonds_angstrom": {"H271": 0.758}}, {"atom": "Al183", "bonds_angstrom": {"O205": 1.695, "O199": 1.699, "O220": 1.722}, "bond_angles_degrees": [116.9, 117.2, 125.8]}, {"atom": "Al178", "bonds_angstrom": {"O264": 1.743, "O262": 1.758, "O101": 1.781, "O259": 1.834}, "bond_angles_degrees": [92.4, 96.4, 110.0, 118.6, 118.8, 122.2]}, {"atom": "In25", "bonds_angstrom": {"O106": 2.036, "O117": 2.065, "O229": 2.079, "O225": 2.176}, "bond_angles_degrees": [93.2, 95.3, 107.1, 114.9, 122.3, 123.0]}, {"atom": "O264", "bonds_angstrom": {"Al178": 1.743, "In14": 2.109, "Ga11": 2.175}, "bond_angles_degrees": [90.8, 114.8, 154.4]}]}, "near_atoms_in_HSE06_angstrom": {"start": {"H272": [-0.26, -0.35, -0.5], "H271": [0.84, 0.27, 0.61], "O264": [-0.94, -0.61, -1.15], "Al178": [-2.45, -0.37, -0.18], "O115": [0.67, -2.48, 0.43], "In25": [1.93, 1.05, -1.04], "O262": [-1.98, -1.23, 1.27], "Al183": [0.56, 1.07, 2.13], "O225": [2.05, -1.14, -1.41], "O106": [0.34, 2.27, -1.59], "O101": [-2.43, 1.4, -0.4], "In14": [-0.2, -2.67, -1.58], "Ga11": [-1.44, 1.89, -1.94], "O205": [0.64, 2.7, 1.55], "O199": [-0.86, 0.46, 2.94], "Al157": [-0.87, -2.78, 1.3], "Al146": [2.38, -2.11, 0.11], "O229": [3.04, 1.9, 0.52], "O220": [1.98, 0.73, 3.13], "O260": [-1.74, -3.38, -0.27], "O193": [-1.84, 1.05, -3.49], "O259": [-3.91, -1.32, -0.59], "O138": [-1.23, -2.45, -3.3], "Al147": [-3.31, -1.75, 2.27], "Zn44": [-1.76, -0.77, -3.95], "O117": [2.75, 1.42, -2.95], "Al167": [2.1, -0.79, 4.04], "O228": [2.78, 3.35, 2.98], "O204": [4.57, 2.69, -1.42], "Ga8": [4.56, 1.31, -2.6], "Al168": [5.49, -0.57, 0.05]}, "top, those over 0.1 Å from the start": {"H272": [0.0, 0.0, 0.0], "H271": [0.57, 0.24, 0.59], "O264": [-0.91, -0.43, -1.14], "In25": [2.03, 1.06, -1.19], "Al183": [0.47, 1.17, 2.33], "In14": [-0.19, -2.4, -1.56], "Ga11": [-1.37, 1.73, -1.87], "O229": [2.97, 1.84, 0.5], "O117": [2.83, 1.41, -3.08]}, "end, those over 0.1 Å from the start": {"H272": [0.49, -0.09, 0.92], "H271": [1.17, 0.24, 1.0], "O264": [-1.11, -0.46, -1.39], "In25": [2.05, 1.07, -1.25], "Al183": [0.45, 1.3, 2.58], "In14": [-0.23, -2.37, -1.61], "Ga11": [-1.38, 1.64, -1.88], "O205": [0.53, 2.67, 1.58], "O199": [-0.96, 0.46, 3.01], "O229": [2.92, 1.82, 0.49], "O220": [1.94, 0.75, 3.26], "O138": [-1.15, -2.46, -3.43], "O117": [2.84, 1.41, -3.12], "O228": [2.67, 3.29, 2.98]}}, "run_times": ["r²SCAN relaxation in our DFT code (270 atoms): 64 s on 16 vCPUs (AMD EPYC).", "r²SCAN single point with a search for lower states in our DFT code, 4 runs (270 to 271 atoms): 129 to 327 s each on 16 vCPUs (AMD EPYC, Intel Xeon).", "sketches of the reaction's routes from a model of springs: 5 s on 2 vCPUs (AMD EPYC).", "searches for saddles and their ends with a learned potential, and not DFT (271 atoms): 75 s on one shared H100.", "r²SCAN single point in our DFT code, 4 runs (271 atoms): 65 to 74 s each on 16 vCPUs (AMD EPYC).", "r²SCAN relaxation of a reaction's end in our DFT code, 10 runs (271 atoms): 123 to 326 s each on 16 vCPUs (AMD EPYC, Intel Xeon).", "r²SCAN elastic band in our DFT code, 2 runs (271 atoms): 1,461 to 1,481 s each on 16 vCPUs (AMD EPYC, Intel Xeon).", "HSE06 relaxation in our DFT code (270 atoms): 32 s on one H200.", "HSE06 single point with a search for lower states in our DFT code (270 atoms): 598 s on 32 vCPUs (AMD EPYC).", "HSE06 relaxation of a reaction's end in our DFT code, 2 runs (271 atoms): 17 to 18 s each on one H200.", "HSE06 elastic band in our DFT code (271 atoms): 99 s on one H200.", "HSE06 single point with a search for lower states in our DFT code, 3 runs (271 atoms): 38 to 39 s each on one H200.", "HISS single point with a search for lower states in our DFT code, 3 runs (271 atoms): 53 to 69 s each on one H200.", "HISS single point with a search for lower states in our DFT code (270 atoms): 909 s on 32 vCPUs (Intel Xeon).", "r²SCAN displacements of hydrogen in our DFT code, 3 runs (271 atoms): 363 to 539 s each on 16 vCPUs (AMD EPYC, Intel Xeon)."]}